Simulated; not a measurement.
{"formula": "Zn2SnO4", "space_group": "P4_122", "property": "a dopant's or impurity's charge states, levels and formation energy", "of": {"defect": "Be on Zn's site", "site": ["Zn", "4a", 0, 0.225, 0]}, "series": ["Guests on Zn's site in Zn2SnO4 (P4_122)", "Be on Zn's site in different crystals"], "results": {"r²SCAN": {"method": {"name": "r²SCAN supercell at one k-point, searched from several starting structures in PBEsol, corrected for its size, and set against HSE06's band edges, with the energies of the states that are stable or nearly so from a larger supercell of 280 atoms", "program": "VASP 6.6.1 for the supercells and the alignment of the band edges, and our DFT code for the host's permittivities, gap in HSE06 and competing phases, with our own scripts for the search, the relaxations and the size correction", "known_error": "As it's run here, against 16 measured levels of s and p elements on a site (12 in Si or Ge), this method was 0.09 eV off on average, or 7% of the gap (34% at worst), where guessing mid-gap is 31% off. That passed our mark. It gave no value for 2 more. The tests of the method as it's run here weren't blind: the calculation, and our rules for which values count, were refined after results on those cases had been seen, though nothing was fitted to them. Localised holes have come out as much as 0.8 eV too deep, which for Zn in Ga₂O₃ was 108% of the measured depth. Formation energies were checked only for 8 interstitial 3d metals in Si, and were 0.43 eV (16%) from measured ones on average, and mostly too low.", "formation_energies": "They are VASP's, all raised by 0.07 eV, which is our DFT code's difference from it on single points at a charge of 0, each with its own elements. That is because VASP's PAW files here are lighter."}, "values": {"host_band_gap_in_HSE06_eV": 3.27, "stable_charges": [1, 0], "transition_levels": [{"charges": "+1/0", "rests_on": "the carrier's orbital in the distorted cell without it, which avoids self-interaction", "above_valence_band_eV": 0.65, "below_conduction_band_eV": 2.62, "kind": "hole localised at the defect"}], "formation_energy_with_fermi_level_at_valence_band_top_eV": {"+2": 0.52, "+1": 0.42, "0": 1.07}, "formation_energy_with_fermi_level_in_mid_gap_eV": 1.07, "growth_for_these_energies": {"favours_the_defect": "most", "chemical_potentials_from_elements_at_0_K_eV": {"Be": -3.15, "Zn": -0.48}, "in_equilibrium_with": ["the phases into which the crystal would decompose, in its place", "solid ZnO from the Materials Project", "solid BeO from the Materials Project"]}, "unpaired_electrons": {"+1": 1, "0": 0}, "capture_of_a_carrier": {"charge_before": 1, "captures": "electron", "zero_phonon_line_eV": 2.62, "relaxation_energy_eV": 0.86, "mean_phonon_energy_meV": 54, "huang_rhys_factor": 15.9, "classical_barrier_to_nonradiative_capture_eV": 0.91, "emission_peak_if_radiative_eV": 1.77, "emission_width_at_300_K_eV": 0.57}}, "bader_charges": {"method": "Bader's partition of r²SCAN's density in our DFT code, on VASP's structures and spins, in units of e. They are usually much smaller than formal charges.", "by_the_cell's_charge": {"0": {"guest": 1.77, "atom_that_it_replaces": 1.35, "nearest_neighbours": [{"element": "O", "count": 3, "mean_charge": -1.45, "in_the_perfect_crystal": -1.3}]}}}, "second_code": {"method": "Our DFT code repeated the stable states in r²SCAN as single points on VASP's structures and spins, with its own PAW files and its own energies of the elements. It then searched each for a lower electronic state, with the spin free and the atoms held. The structures, the band edges, any change in a larger supercell and any hydrogen-like estimate are taken from the first calculation, so those aren't checked. For a localised carrier only the closed shell at its structure was repeated, since its energy is taken from that.", "levels_above_valence_band": {"(+1/0)": {"VASP_eV": 0.65, "dft_eV": 0.64, "difference_as_percent_of_the_gap": -0.2}}, "formation_energy_from_the_elements_in_mid_gap": {"VASP_eV": -1.67, "dft_eV": -1.6, "difference_as_percent": 4.3}, "search_by_charge": {"0": "It found no state more than 0.05 eV lower."}}}, "HSE06": {"method": {"name": "HSE06 supercell at one k-point, with the atoms relaxed from where r²SCAN left them after a search in PBEsol, and corrected for its size, with r²SCAN's changes of energy in a larger supercell of 280 atoms", "program": "Our DFT code, after the semilocal runs in VASP 6.6.1, with our own scripts for the search, the relaxations and the size correction", "known_error": "As it's run here, against 18 measured levels of s and p elements on a site (13 in Si or Ge), this method was 0.08 eV off on average, or 9% of the gap (36% at worst), and mostly too high, where guessing mid-gap is 32% off. That passed our mark. The tests of the method as it's run here weren't blind: the calculation, and our rules for which values count, were refined after results on those cases had been seen, though nothing was fitted to them. It usually binds a localised hole less deeply than the study in r²SCAN does."}, "values": {"host_band_gap_eV": 3.31, "stable_charges": [2, 1, 0], "transition_levels": [{"charges": "+2/+1", "above_valence_band_eV": 0.38, "below_conduction_band_eV": 2.93}, {"charges": "+1/0", "above_valence_band_eV": 0.44, "below_conduction_band_eV": 2.87}], "capture_of_a_carrier": {"charge_before": 1, "captures": "electron", "zero_phonon_line_eV": 2.87, "relaxation_energy_eV": 1.21, "mean_phonon_energy_meV": 49, "huang_rhys_factor": 24.5, "classical_barrier_to_nonradiative_capture_eV": 0.57, "emission_peak_if_radiative_eV": 1.66, "emission_width_at_300_K_eV": 0.67}, "further_charges_may_be_stable": true}}, "DD-RSH-CAM": {"method": {"name": "DD-RSH-CAM supercell at one k-point, with the atoms relaxed from where r²SCAN left them after a search in PBEsol, and corrected for its size, with r²SCAN's changes of energy in a larger supercell of 280 atoms", "program": "Our DFT code, after the semilocal runs in VASP 6.6.1, with our own scripts for the search, the relaxations and the size correction", "known_error": "As it's run here, against 16 measured levels of s and p elements on a site (13 in Si or Ge), this method was 0.10 eV off on average, or 10% of the gap (42% at worst), and mostly too high, where guessing mid-gap is 31% off. That passed our mark. It gave no value for 2 more. The tests of the method as it's run here weren't blind: the calculation, and our rules for which values count, were refined after results on those cases had been seen, though nothing was fitted to them. Localised holes have come out over 1 eV too deep, which for Li in MgO is over 150% of the measured depth."}, "values": {"host_band_gap_eV": 4.78, "stable_charges": [2, 1, 0], "transition_levels": [{"charges": "+2/+1", "above_valence_band_eV": 1.15, "below_conduction_band_eV": 3.63}, {"charges": "+1/0", "above_valence_band_eV": 1.78, "below_conduction_band_eV": 2.99}], "capture_of_a_carrier": {"charge_before": 1, "captures": "electron", "zero_phonon_line_eV": 2.99, "relaxation_energy_eV": 1.38, "mean_phonon_energy_meV": 51, "huang_rhys_factor": 27.3, "classical_barrier_to_nonradiative_capture_eV": 0.47, "emission_peak_if_radiative_eV": 1.61, "emission_width_at_300_K_eV": 0.72}, "further_charges_may_be_stable": true}}}, "agreement": "The functionals r²SCAN, HSE06 and DD-RSH-CAM agree that this defect can turn positive (a donor level), but not on its charges: in r²SCAN it is stable at a charge of +1 and 0; in HSE06 and DD-RSH-CAM at +2, +1 and 0. A level counts here however deep it is, and needn't dope the crystal. Further charges may be stable in HSE06 and DD-RSH-CAM. Of the levels that can be compared, (+1/0) differs most: r²SCAN, HSE06 and DD-RSH-CAM put it 20%, 13% and 37% of the way up their gaps, and differ by 24% of the gap. These results aren't independent: the hybrids start from r²SCAN's structures and spins, or from each other's, and try no other charge, and r²SCAN takes HSE06's band edges.", "formation_energy_from_the_elements_in_mid_gap": {"about": "The guest comes from its element at 0 K, and any atom that it replaces returns to its own, so no compound limits their chemical potentials. The Fermi level is in the middle of HSE06's gap, and each method has its own lowest charge there. The elements have r²SCAN's structures and magnetic orders in each method, but for weak moments and moves worth under 0.05 eV, and any change that r²SCAN found in a larger supercell is added in each. Unless it's noted otherwise, the r²SCAN and rev-vdW-DF2 values are VASP's, shifted by our DFT code's difference from it on single points in r²SCAN. The HSE06 value comes from the same code and supercells as its levels, with no dispersion forces. The rev-vdW-DF2 value comes from single points in VASP on r²SCAN's structures and spins, at each charge within 0.5 eV of the lowest in r²SCAN. HSE06's and rev-vdW-DF2's formation energies haven't been checked against measurements.", "r²SCAN": {"program": "VASP, shifted towards our DFT code", "charge": 0, "energy_eV": -1.6}, "HSE06": {"program": "our DFT code", "charge": 0, "energy_eV": -1.6, "by_charge_with_fermi_level_at_valence_band_top_eV": {"+2": -2.42, "+1": -2.04, "0": -1.6}}, "rev-vdW-DF2": {"program": "VASP, shifted towards our DFT code", "charge": 0, "energy_eV": -1.79}, "agreement": {"on_the_sign": "they agree", "spread_eV": 0.19, "spread_as_percent_of_the_mean_size": 11}}, "explaining_quantities": {"about": "These are for the first supercell, and the charges that came out stable, except those whose energy is only an estimate. Each functional relaxes from the last one's structure, and stops once it's predicted to gain under 8 meV more (16 in r²SCAN, after its first step), so distances may be a few hundredths of an Å off its own minimum, or still the last one's. One k-point can split bonds that should be equal, by as much as 6% for a soft centre in a narrow gap, and so a splitting of that size doesn't show a real distortion. A guest's move off its site may be false too. Orbitals are Kohn–Sham ones at the supercell's one k-point, which misses the band edges, and count from that functional's own valence-band top with no correction for the cell's charge, so they aren't transition levels. The nearest atoms needn't all be bonded.", "host_band_edges_on_r²SCAN's_structure_with_the_mean_potentials_aligned": {"r²SCAN": {"valence_band_top_eV": 0.0, "conduction_band_bottom_eV": 2.01}, "HSE06": {"valence_band_top_eV": -0.96, "conduction_band_bottom_eV": 2.31}}, "host_static_permittivity_in_r²SCAN_principal_values": [10.9, 10.9, 10.9], "r²SCAN": {"moments_and_shares": "within VASP's atomic spheres", "nearest_atoms_of_the_replaced_atom_Å": {"O": [2.05, 2.05, 2.11, 2.11, 2.22, 2.22]}, "by_charge": {"+1": {"nearest_atoms_Å": {"O": [1.57, 1.6, 1.61, 2.75, 2.83], "Zn": [2.46]}, "guest_off_its_site_Å": 0.83, "largest_move_of_a_host_atom_Å": 0.25, "percent_of_the_trapped_carrier_on_the_guest": 0}, "0": {"nearest_atoms_Å": {"O": [1.58, 1.62, 1.64, 2.7, 2.7], "Zn": [2.52]}, "guest_off_its_site_Å": 0.7, "largest_move_of_a_host_atom_Å": 0.21, "the_cell's_moment_μB": 0, "highest_filled_orbital": {"eV": -0.01, "percent_on_the_guest": 0}, "lowest_empty_orbital": {"eV": 2.73, "percent_on_the_guest": 0}}}}, "HSE06": {"moments_and_shares": "Hirshfeld's and Voronoi's, in our DFT code", "nearest_atoms_of_the_replaced_atom_Å": {"O": [2.05, 2.05, 2.11, 2.11, 2.22, 2.22]}, "by_charge": {"+2": {"nearest_atoms_Å": {"O": [1.61, 1.64, 1.69, 1.74, 2.46], "Sn": [2.71]}, "guest_off_its_site_Å": 0.63, "largest_move_of_a_host_atom_Å": 1.39, "the_cell's_moment_μB": 0, "highest_filled_orbital": {"eV": -0.03, "percent_on_the_guest": 0}, "lowest_empty_orbital": {"eV": 3.87, "percent_on_the_guest": 0}}, "+1": {"nearest_atoms_Å": {"O": [1.57, 1.6, 1.6, 2.77, 2.84], "Zn": [2.46]}, "guest_off_its_site_Å": 0.84, "largest_move_of_a_host_atom_Å": 0.25, "the_cell's_moment_μB": 1, "moment_on_the_guest_μB": 0.0, "highest_filled_orbital": {"eV": -0.05, "percent_on_the_guest": 0}, "lowest_empty_orbital": {"eV": 1.58, "percent_on_the_guest": 0}}, "0": {"nearest_atoms_Å": {"O": [1.58, 1.62, 1.64, 2.73, 2.74], "Zn": [2.51]}, "guest_off_its_site_Å": 0.73, "largest_move_of_a_host_atom_Å": 0.21, "the_cell's_moment_μB": 0, "highest_filled_orbital": {"eV": 0.0, "percent_on_the_guest": 0}, "lowest_empty_orbital": {"eV": 4.03, "percent_on_the_guest": 0}}}}, "DD-RSH-CAM": {"moments_and_shares": "Hirshfeld's and Voronoi's, in our DFT code", "nearest_atoms_of_the_replaced_atom_Å": {"O": [2.05, 2.05, 2.12, 2.12, 2.22, 2.22]}, "by_charge": {"+2": {"nearest_atoms_Å": {"O": [1.61, 1.64, 1.67, 1.74, 2.45], "Sn": [2.7]}, "guest_off_its_site_Å": 0.63, "largest_move_of_a_host_atom_Å": 1.45, "the_cell's_moment_μB": 0, "highest_filled_orbital": {"eV": 0.1, "percent_on_the_guest": 1}, "lowest_empty_orbital": {"eV": 5.36, "percent_on_the_guest": 0}}, "+1": {"nearest_atoms_Å": {"O": [1.56, 1.59, 1.59, 2.82, 2.84], "Zn": [2.45]}, "guest_off_its_site_Å": 0.86, "largest_move_of_a_host_atom_Å": 0.26, "the_cell's_moment_μB": 1, "moment_on_the_guest_μB": 0.0, "highest_filled_orbital": {"eV": -0.04, "percent_on_the_guest": 0}, "lowest_empty_orbital": {"eV": 4.01, "percent_on_the_guest": 1}}, "0": {"nearest_atoms_Å": {"O": [1.56, 1.6, 1.62, 2.81, 2.84], "Zn": [2.49]}, "guest_off_its_site_Å": 0.78, "largest_move_of_a_host_atom_Å": 0.23, "the_cell's_moment_μB": 0, "highest_filled_orbital": {"eV": 0.04, "percent_on_the_guest": 0}, "lowest_empty_orbital": {"eV": 5.53, "percent_on_the_guest": 0}}}}}, "structure": {"host": {"relaxed_in": "r²SCAN", "relaxed_by": "our DFT code", "cell": {"a": 6.133, "c": 8.615}, "sites": [["Zn", "4a", 0, 0.225, 0], ["Zn", "4c", 0.2538, 0.2538, 0.375], ["Sn", "4b", 0.5, 0.2339, 0], ["O", "8d", 0.0103, 0.2554, 0.7561], ["O", "8d", 0.2574, 0.4776, 0.9901]], "starting_structure": "a calculated one from the Alexandria database"}, "defect_in_r²SCAN": {"supercell_vectors_Å": [[6.133, 6.133, -8.615], [6.133, -6.133, -8.615], [-6.133, 6.133, -8.615]], "the_16_nearest_atoms_from_the_guest_by_charge_Å": {"+1": [["O", 1.35, -0.63, -0.5], ["O", -1.4, -0.58, -0.51], ["O", -0.09, 0.73, 1.43], ["Zn", -1.57, -0.74, 1.75], ["O", 1.52, 2.21, -0.62], ["O", -0.16, -2.28, 1.67], ["O", -1.68, 2.26, -0.49], ["Zn", 1.49, -2.37, 0.58], ["O", -0.02, 0.79, -2.84], ["Sn", 2.95, 0.71, -0.5], ["Zn", 1.34, -0.76, -2.67], ["Sn", -1.45, 2.33, 1.54], ["Sn", -3.04, 0.72, -0.58], ["Zn", 1.5, 0.81, 2.69], ["Zn", -1.59, -2.28, -1.61], ["O", -2.94, 0.82, 1.51]], "0": [["O", 1.36, -0.7, -0.39], ["O", -1.42, -0.69, -0.37], ["O", -0.08, 0.67, 1.5], ["Zn", -1.55, -0.84, 1.81], ["O", -0.02, 0.72, -2.6], ["O", 1.56, 2.15, -0.51], ["O", -1.69, 2.19, -0.37], ["Zn", 1.5, -2.42, 0.67], ["O", -0.14, -2.38, 1.78], ["Zn", 1.27, -0.79, -2.61], ["Sn", 2.96, 0.64, -0.43], ["Sn", -3.03, 0.64, -0.48], ["Sn", -1.44, 2.24, 1.65], ["Zn", -1.58, -2.36, -1.5], ["Zn", 1.5, 0.73, 2.77], ["O", -2.94, 0.73, 1.61]]}}}, "notes": {"on all the methods": ["Charges from +2 to −2 were calculated, in a supercell of 112 atoms whose images lie 12.2 Å apart. There, at one mean-value k-point, away from Γ, VASP relaxed 70 defect structures with PBEsol, and then, with r²SCAN, the best at each charge that the defect held. A relaxation stops, often at its first step in the second functional, once it is predicted to gain under 4 meV more in the first or 8 meV in the second (16 after its first step), and that gain is counted. One that runs out of steps may have up to 50 meV left. The size correction (after Kumagai and Oba) uses a static permittivity of 10.9. Of the structures in PBEsol, 16 began from random distortions on the reported site, at charges of +2 and 0, and twelve of these came to no usable end. Where PBEsol left other forms near the best there, the lowest few were relaxed in r²SCAN too. Last, one in PBEsol began from the best structure of a nearby charge. That stage found no clearly lower state that is counted. Each of two sites of Zn had its own search through the charges. The numbers here are for the site Zn1, on which the defect costs least in r²SCAN, to within 0.1 eV, in mid-gap.", "The levels on the other site are only for information, and are from r²SCAN's energies in the first supercell, counted from HSE06's valence-band top. On Zn2 it costs 0.43 eV more in mid-gap, and has (+1/0) at 0.63 eV.", "An electron that might trap itself beside it wasn't sought.", "Only the nearest neighbours are listed, so longer bonds may be left out.", "An element's sites are numbered in the order in which the structure lists them.", "Every value leaves out spin–orbit coupling, which in r²SCAN hardly changes the host's gap.", "The host was relaxed with its symmetry kept. On a coarser k-mesh that both codes took, VASP's gap with the supercell's PAW files differs from our DFT code's in HSE06 by −0.052 eV (−1.6%), and in DD-RSH-CAM by −0.070 eV (−1.5%). The conduction-band bottom is set by our DFT code's gap, so depths below it from VASP's cells would change by as much against VASP's own.", "DD-RSH-CAM's share of exact exchange comes from the electronic permittivity in r²SCAN, and wasn't made self-consistent. Fitted to the screening in the random-phase approximation on r²SCAN's bands, its inverse range is 1.46 Å⁻¹.", "The search can still miss a lower structure. In 91 settled defects of a random sample, twelve further random starting structures at each charge that they held lowered the least energy at some Fermi level by over 0.1 eV in 11, in r²SCAN's first supercell. The median of those falls was 0.4 eV (17% of the gap), and the largest 1.9 eV. Counting unstable charges too, 27 of 424 states fell by over 0.1 eV. This record's values include no such further random structures.", "To scale any error here, 0.1 eV is 3.1% of this crystal's gap in HSE06. The tests and other runs of ours that the methods' notes cite mostly used earlier builds of the programs."], "on r²SCAN": ["Aligned by the mean electrostatic potential, HSE06's valence-band top lies 0.96 eV below r²SCAN's, and its conduction-band bottom 0.30 eV above r²SCAN's, whose gap is 2.01 eV with the supercell's settings. Unless it is said below, a deep level stays put while those edges move, so its depth changes by that edge's shift.", "With r²SCAN, VASP also relaxed the states that are stable or nearly so in a larger supercell, of 280 atoms whose images lie 16.2 Å apart, and corrected them likewise. That changed their energies by +0.01 eV at +2, −0.01 eV at +1 with the hole trapped and −0.01 eV at 0. The results include those changes, while the structures and the relaxation that follows a capture are the first cell's. Any other charge takes the change of the nearest one that was repeated without a trapped carrier. Counting from the valence-band top, the first cell alone gave (+1/0) at 0.65 eV.", "At the level (+1/0) the hole is localised on a single O (one with 1 Sn and 2 Zn neighbours). Its energy is taken from the orbital that it empties, in the distorted cell with that orbital filled, since r²SCAN would spread it out, and moves with the valence-band top from r²SCAN to HSE06.", "At a charge of 0, it has 3 O at 1.58 to 1.64 Å, where Zn had 6 O at 2.05 to 2.21 Å (of which 3 O are now 2.70 to 2.79 Å away), and lies 0.7 Å off the site. At a charge of +1 the defect has the localised hole. 73% of its orbital is on one O. The O's 2 bonds to Zn, of 1.93 to 1.98 Å, lengthen by 0.08 Å, and its bond to Sn, of 2.00 Å, lengthens by 0.11 Å.", "At a charge of +2 it or the atoms near it can rearrange, but the best such structure that was found misses being stable by 0.10 eV where it comes nearest: it has 4 O at 1.61 to 1.75 Å, where Zn had 6 O at 2.05 to 2.21 Å (of which 2 O are now 2.48 to 2.91 Å away), and lies 0.6 Å off the site, and one O atom has moved 1.3 Å towards the defect's site, and two O have formed a bond of 1.51 Å.", "These energies put the crystal 7 meV per atom above its competing phases of other formulas, which is within the functional's error, so it is taken as level with them, which narrows the chemical potentials' range or fixes them.", "At a charge of +1 the defect can capture an electron from the conduction-band bottom, which frees 2.62 eV. The atoms then move, by 2.2 amu^½ Å in mass-weighted distance, and give 0.86 eV to phonons, so the emission peaks at 1.77 eV. Of that relaxation, 0.27 eV is the correction for the cell's size, mostly for the ions' polarisation beyond it. The motion and its forces are only those within the cell. By the forces that set off that motion, the phonons' mean energy is 54 meV, and so the Huang–Rhys factor is 16. That makes the band 0.50 eV wide at half its height in the cold, and 0.57 eV at 300 K. The two states' parabolas cross 0.91 eV up, which is the classical barrier to capture without light. Any error in HSE06's gap passes into these energies. Stiff modes rule the phonons' mean energy, so the Huang–Rhys factor is a lower bound. In our tests of an earlier version of this method in GaN, emission peaks were 0.15 to 0.9 eV too low, or 4 to 26% of its gap.", "By this method a hole also traps itself in the perfect crystal, by 0.42 eV, so no more than the rest of its depth binds it to the defect.", "O₂ is taken as no richer than at 1000 K and 1 bar, and all else is at 0 K.", "HSE06 often makes so wide a gap too narrow, by a few tenths of an eV or, in the widest, by over 2 eV, so levels may lie further from one edge or both than is given, and one just inside the true gap may be missed. The edges' error also passes into the formation energies of charged states, and of those with a shallow or localised carrier.", "The chemical potentials rest on energies at 0 K in r²SCAN, by our DFT code, of the elements, the host and any competing phases, each relaxed within its symmetry and searched for lower magnetic states in small cells. Those phases were picked from lists of known and predicted crystals by earlier calculations and learned potentials' estimates, so one may have been missed. Unmeasured cells that seem to be only the host with a little of the guest weren't counted.", "The formation energy depends only on the difference between the two chemical potentials, and other pairs may give the same."], "on HSE06": ["Our DFT code then relaxed the perfect cell and three of the defect's structures in HSE06, on the same lattice. The perfect cell's atoms moved by up to 0.02 Å, which gained 0.13 eV, and the defect's structures were given the same moves beforehand. The valence-band top and the gap of 3.31 eV are HSE06's by our DFT code for the crystal's own cell, whose atoms were relaxed likewise, but on a k-mesh and with its symmetry kept. That widened the gap by 0.04 eV.", "At each structure's end our DFT code searched for a lower electronic state, with the net spin free. The atoms were held in that search, so it can miss a state that is lower only once they have moved. For the states that count it found none more than 0.03 eV lower.", "With r²SCAN, VASP also relaxed the states that are stable or nearly so in a larger supercell, of 280 atoms whose images lie 16.2 Å apart, and corrected them likewise. That changed their energies by +0.01 eV at +2, −0.01 eV at +1 and −0.01 eV at 0. HSE06 wasn't run in that cell, and its energies at those charges are given the same changes. Any other charge takes the change of the nearest one that was repeated without a trapped carrier. Where its own hole is spread and not trapped, that state takes the change of the one without it.", "As the Fermi level rises through the gap, the defect's charge goes from +2 to +1, then 0. (+2/+1) lies 0.38 eV above the valence-band top and 2.93 eV below the conduction-band bottom. (+1/0) lies 0.44 eV above the valence-band top and 2.87 eV below the conduction-band bottom. No negative state was found to be stable in the gap.", "Counting from the valence-band top, the study from r²SCAN's energies, in HSE06's gap of 3.27 eV on r²SCAN's structure, has (+1/0) at 0.65 eV. That study's energy at a charge of +1 isn't plain r²SCAN's, whose self-interaction tends to spread a carrier. The trapped hole's energy is taken from its orbital, as calculated in the same structure without that carrier.", "At a charge of 0, it has 3 O at 1.58 to 1.64 Å, where Zn had 6 O at 2.05 to 2.21 Å (of which 3 O are now 2.73 to 2.80 Å away), and lies 0.7 Å off the site. At a charge of +1, with one unpaired electron and 84% of the atoms' spin on one O, it has 3 O at 1.57 to 1.60 Å, where Zn had 6 O at 2.05 to 2.21 Å (of which 3 O are now 2.77 to 2.98 Å away), and lies 0.8 Å off the site. At a charge of +2, it has 4 O at 1.61 to 1.74 Å, where Zn had 6 O at 2.05 to 2.21 Å (of which 2 O are now 2.46 to 2.93 Å away), and lies 0.6 Å off the site, and one O atom has moved 1.4 Å towards the defect's site, and two O have formed a bond of 1.47 Å.", "The defect's own relaxation in HSE06 gained 0.07 eV at +2, 0.04 eV at +1 and 0.03 eV at 0. With self-interaction taken out, the study in r²SCAN traps a hole 0.65 eV from the valence-band top, at a charge of +1. Methods can differ by half an eV or more on such a carrier, even on one structure.", "At a charge of +1 the defect can capture an electron from the conduction-band bottom, which frees 2.87 eV. The atoms then move, by 2.9 amu^½ Å in mass-weighted distance, and give 1.21 eV to phonons, so the emission peaks at 1.66 eV. Of that relaxation, 0.28 eV is the correction for the cell's size, mostly for the ions' polarisation beyond it. The motion and its forces are only those within the cell. By the forces that set off that motion, the phonons' mean energy is 49 meV, and so the Huang–Rhys factor is 25. That makes the band 0.58 eV wide at half its height in the cold, and 0.67 eV at 300 K. The two states' parabolas cross 0.57 eV up, which is the classical barrier to capture without light. Any error in HSE06's gap passes into these energies. Stiff modes rule the phonons' mean energy, so the Huang–Rhys factor is a lower bound. This hybrid's light, as it's calculated here, wasn't checked against measurement.", "The charge +1 is stable by only 0.03 eV, which is within this method's error, so it may not be stable at all. In the study in r²SCAN, the last hole at a charge of +2 is bound hardly more deeply, if at all, than one that traps itself in the perfect crystal, which gains 0.42 eV with its self-interaction avoided. So it may belong or pass to the host, and that charge may not be stable. HSE06 often makes so wide a gap too narrow, by a few tenths of an eV or, in the widest, by over 2 eV, so levels may lie further from one edge or both than is given, and one just inside the true gap may be missed.", "The search didn't go past a charge of +2, at which two O are bonded to each other. Such a state can often take a further hole, so a higher charge may be stable.", "The search can miss holes that are trapped on separate anions, and the hybrid was given a further start for them only where its notes say so, on one choice of atoms. So a state with several holes may lie lower than any here, by some tenths of an eV or more, which would move or add levels on the valence band's side.", "At a charge of +2, some of the holes are in a bond between the host's own O atoms. In HSE06 the lowest such bond that we found in the perfect crystal, calculated likewise, has its own level (+2/0) 0.03 eV above the valence-band top. To move two of the defect's holes into one far away would cost 0.76 eV at +2.", "This Be has no valence electron left to give once the defect's charge is 0, so at +2 the further holes are on the host's atoms."], "on DD-RSH-CAM": ["Our DFT code then relaxed the perfect cell and three of the defect's structures in DD-RSH-CAM, on the same lattice. The perfect cell's atoms moved by up to 0.04 Å, which gained 0.55 eV, and the defect's structures were given the same moves beforehand. The valence-band top and the gap of 4.78 eV are DD-RSH-CAM's by our DFT code for the crystal's own cell, whose atoms were relaxed likewise, but on a k-mesh and with its symmetry kept. That widened the gap by 0.08 eV. DD-RSH-CAM's share of exact exchange falls from 100% at short range to 24% at long range, which is the inverse of the crystal's electronic permittivity, and is half way between at 0.3 Å.", "At each structure's end our DFT code searched for a lower electronic state, with the net spin free. The atoms were held in that search, so it can miss a state that is lower only once they have moved. For the states that count it found none more than 0.03 eV lower.", "With r²SCAN, VASP also relaxed the states that are stable or nearly so in a larger supercell, of 280 atoms whose images lie 16.2 Å apart, and corrected them likewise. That changed their energies by +0.01 eV at +2, −0.01 eV at +1 and −0.01 eV at 0. DD-RSH-CAM wasn't run in that cell, and its energies at those charges are given the same changes. Any other charge takes the change of the nearest one that was repeated without a trapped carrier. Where its own hole is spread and not trapped, that state takes the change of the one without it.", "As the Fermi level rises through the gap, the defect's charge goes from +2 to +1, then 0. (+2/+1) lies 1.15 eV above the valence-band top and 3.63 eV below the conduction-band bottom. (+1/0) lies 1.78 eV above the valence-band top and 2.99 eV below the conduction-band bottom. No negative state was found to be stable in the gap.", "Counting from the valence-band top, the study from r²SCAN's energies, in HSE06's gap of 3.3 eV, has (+1/0) at 0.65 eV. That puts (+1/0) 2.62 eV below HSE06's conduction-band bottom. That study's energy at a charge of +1 isn't plain r²SCAN's, whose self-interaction tends to spread a carrier. The trapped hole's energy is taken from its orbital, as calculated in the same structure without that carrier.", "At a charge of 0, it has 3 O at 1.56 to 1.62 Å, where Zn had 6 O at 2.05 to 2.21 Å (of which 3 O are now 2.81 to 2.85 Å away), and lies 0.8 Å off the site. At a charge of +1, with one unpaired electron and 90% of the atoms' spin on one O, it has 3 O at 1.56 to 1.59 Å, where Zn had 6 O at 2.05 to 2.21 Å (of which 3 O are now 2.82 to 3.03 Å away), and lies 0.9 Å off the site. At a charge of +2, it has 4 O at 1.61 to 1.74 Å, where Zn had 6 O at 2.05 to 2.21 Å (of which 2 O are now 2.45 to 2.95 Å away), and lies 0.6 Å off the site, and one O atom has moved 1.5 Å towards the defect's site, and two O have formed a bond of 1.44 Å.", "The defect's own relaxation in DD-RSH-CAM gained 0.15 eV at +2, 0.11 eV at +1 and 0.07 eV at 0. With self-interaction taken out, the study in r²SCAN traps a hole 0.65 eV from the valence-band top, at a charge of +1. Methods can differ by half an eV or more on such a carrier, even on one structure.", "At a charge of +1 the defect can capture an electron from the conduction-band bottom, which frees 2.99 eV. The atoms then move, by 3.0 amu^½ Å in mass-weighted distance, and give 1.38 eV to phonons, so the emission peaks at 1.61 eV. Of that relaxation, 0.29 eV is the correction for the cell's size, mostly for the ions' polarisation beyond it. The motion and its forces are only those within the cell. By the forces that set off that motion, the phonons' mean energy is 51 meV, and so the Huang–Rhys factor is 27. That makes the band 0.62 eV wide at half its height in the cold, and 0.72 eV at 300 K. The two states' parabolas cross 0.47 eV up, which is the classical barrier to capture without light. Any error in DD-RSH-CAM's gap passes into these energies. Stiff modes rule the phonons' mean energy, so the Huang–Rhys factor is a lower bound. This hybrid's light, as it's calculated here, wasn't checked against measurement.", "In the study in r²SCAN, the last hole at a charge of +2 is bound hardly more deeply, if at all, than one that traps itself in the perfect crystal, which gains 0.42 eV with its self-interaction avoided. So it may belong or pass to the host, and that charge may not be stable. In our tests on oxides of Zn, Cd or main-group metals, DD-RSH-CAM's gap was usually wider than the measured one, in nine of them by 0.7 eV on average. So this gap may be too wide, and levels may lie nearer one edge or both than is given.", "The search didn't go past a charge of +2, at which two O are bonded to each other. Such a state can often take a further hole, so a higher charge may be stable.", "The search can miss holes that are trapped on separate anions, and the hybrid was given a further start for them only where its notes say so, on one choice of atoms. So a state with several holes may lie lower than any here, by some tenths of an eV or more, which would move or add levels on the valence band's side.", "At a charge of +2, some of the holes are in a bond between the host's own O atoms. In DD-RSH-CAM the lowest such bond that we found in the perfect crystal, calculated likewise, has its own level (+2/0) 1.11 eV above the valence-band top. To move two of the defect's holes into one far away would cost 0.71 eV at +2.", "This Be has no valence electron left to give once the defect's charge is 0, so at +2 the further holes are on the host's atoms."]}, "run_times": ["HSE06 single point, with a search for lower states, in our DFT code (112 atoms): 18 s on one H100.", "HSE06 relaxation, with a search for lower states, in our DFT code (112 atoms): 21 s on one H200.", "HSE06 band edges of the host in our DFT code (28 atoms): 30 s on 16 vCPUs (AMD EPYC).", "HSE06 relaxation of the host's own cell in our DFT code (28 atoms): 87 s on 8 vCPUs (AMD EPYC).", "HSE06 band edges of the host in our DFT code (28 atoms): 61 s on 8 vCPUs (AMD EPYC).", "HSE06 relaxation, with a search for lower states, in our DFT code, 3 runs (112 atoms): 499 to 1,889 s each on 16 vCPUs (AMD EPYC, Intel Xeon).", "DD-RSH-CAM single point, with a search for lower states, in our DFT code, 2 runs (112 atoms): 419 to 701 s each on 16 vCPUs (AMD EPYC, Intel Xeon).", "DD-RSH-CAM relaxation, with a search for lower states, in our DFT code, 4 runs (112 atoms): 544 to 2,844 s each on 16 vCPUs (AMD EPYC, Intel Xeon).", "DD-RSH-CAM band edges of the host in our DFT code (28 atoms): 41 s on 16 vCPUs (AMD EPYC).", "DD-RSH-CAM relaxation of the host's own cell in our DFT code (28 atoms): 169 s on 8 vCPUs (Intel Xeon).", "DD-RSH-CAM band edges of the host in our DFT code (28 atoms): 123 s on 8 vCPUs (AMD EPYC).", "HSE06 single point, with a search for lower states, in our DFT code (112 atoms): 506 s on 16 vCPUs (Intel Xeon).", "HSE06 single point of a reference in our DFT code, 2 runs (2 atoms): 10 to 28 s each on 8 vCPUs (AMD EPYC).", "r²SCAN single point, with a search for lower states, in our DFT code, 3 runs (112 atoms): 63 to 162 s each on 16 vCPUs (Intel Xeon).", "r²SCAN single point of a reference in our DFT code, 2 runs (2 atoms): 3 to 6 s each on 8 vCPUs (AMD EPYC)."]}